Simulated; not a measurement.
{"formula": "CaIrSn3", "space_group": "I4mm", "property": "optical response and colour of a metal", "method": {"name": "r²SCAN", "program": "dft", "known_error": "In our tests on 21 metals, its reflectance near 633 nm missed the measured one by 4 percentage points in the median, but by 19 to 28 in copper, TiN and AuAl₂, and in an earlier test by 38 in VN."}, "notes": ["The spectrum is that of independent particles, without local fields or spin–orbit coupling. The free electrons' damping isn't calculated, but taken as 0.1 eV. The transitions between bands are smeared by 0.1 eV, and their lifetimes, which would smooth peaks and dips, are left out.", "A reflectance is a flat surface's at normal incidence, and the colour is that of its mirror reflection in daylight. They and ε are means over polarisations. The film is free-standing and has that mean ε, and the sunlight is AM1.5G. The sphere is far smaller than the wavelength, and a value for a range is a mean over photon energy.", "The lowest plasmon is taken as the first energy at which ε₁ rises through zero with an ε₂ under 2, or under 5 if that zero is sharp. The strongest peak of energy loss can lie far higher. Over 8 eV ε₁ often grazes zero, so the plasmon can be many eV wide, and another zero could have counted. Its energy hasn't been tested against measurement."], "structure": {"cell": {"a": 4.769, "c": 11.053}, "sites": [["Ca", "2a", 0, 0, 0], ["Ir", "2a", 0, 0, 0.3478], ["Sn", "2a", 0, 0, 0.5759], ["Sn", "4b", 0, 0.5, 0.2497]], "relaxed_in": "r²SCAN", "starting_structure": "a calculated one from the Alexandria database"}, "values": {"unscreened_plasma_energy_of_free_electrons_eV": 3.77, "least_unscreened_plasma_energy_over_polarisations_eV": 3.35, "polarisation_of_plasmon_and_onset": "along c", "lowest_plasmon_eV": 13.72, "interband_onset_eV": null, "reflectance_percent": {"450 nm": 52, "550 nm": 54, "633 nm": 55, "650 nm": 55}, "permittivity_at_633_nm": {"ε1": -0.16, "ε2": 18}, "interband_ε2": {"0.5 eV": 52, "0.75 eV": 29, "1 eV": 30, "1.25 eV": 54, "1.5 eV": 25, "2 eV": 18, "3 eV": 13, "5 eV": 8.5}, "plasmonic_quality_−ε1/ε2_at_633_nm": 0.01, "colour_CIELAB": {"L*": 78, "a*": -1, "b*": 2, "C*": 2}, "sunlight_absorbed_by_an_opaque_piece_percent": 41, "daylight_through_a_10_nm_film_percent": 23, "width_of_hyperbolic_range_eV": 0.0, "absorption_of_a_small_sphere_in_water_um2_per_um3": {"400 to 700 nm": 17, "700 to 1350 nm": 4.6}, "mean_interband_ε2_from_800_to_2500_nm": 36}, "ground_state": {"method": "r²SCAN", "program": "dft", "energy_above_hull_meV_per_atom": 94, "magnetic_order": "none"}, "notes_on_the_results": {"notes": ["The free electrons' plasma energy is 3.77 eV (3.3 across c and 4.5 along c). The plasmon is given for light polarised along c, where the crystal conducts best. That polarisation's ε₁ first rises through zero at 0.94 eV, but with an ε₂ of 25 that is too damped to count as a plasmon. The lowest zero that is sharp, or has little loss, is the plasmon at 13.72 eV.", "Up to 8 eV, the mean ε₂ of the transitions between bands has local peaks of 58 at 0.4 eV and 55 at 1.2 eV. For light polarised along c, the ε₂ of the transitions between bands is already over 1 at 0.3 eV, the lowest energy that is looked at, so no onset is given. A clear window, in which it stays under 1 just above the plasmon, is looked for only where the plasmon lies under 5 eV.", "At 633 nm, by axis, ε is −4.0 + 16i across c and 7.6 + 24i along c. Depending on the polarisation, it reflects 55% across c and 53% along c, a contrast of 3 points by the unrounded values.", "The absorption of a small sphere of it in water has no strong, clear peak between 0.5 and 5 eV, but rises to 65 μm² per μm³ by 5 eV. The sphere's plasmon needs ε₁ near −3.5 and a small ε₂.", "From 1.48 eV to 2.21 eV, ε₁ is negative for one polarisation and positive for another, and that is the widest of several such stretches. But to count as hyperbolic it has to be larger in size than ε₂ in both, and no such range is 0.05 eV wide. Within that stretch it comes nearest at 1.76 eV, where ε is −8.8 + 18i across c and 8.2 + 19i along c."]}, "run_times": {"this_property": ["r²SCAN single point with independent-particle optics (5 atoms, 512 k-points, 82 bands, k·p interpolation between the k-points): 33 s on 4 vCPUs (AMD EPYC)."]}}